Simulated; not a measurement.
{"formula": "Ca3GeO", "space_group": "Pnma", "property": "electronic permittivity and Born charges", "method": {"name": "HSE06 perturbation theory, with the ions held, on the structure from r²SCAN", "program": "dft", "known_error": "In our tests of HSE06 on 19 crystals without moments, the electronic permittivity was typically 2% from the measured one, and at worst 35% too low."}, "notes": ["The structure's stability wasn't tested in HSE06."], "caution": "Some of these results are doubtful; see the notes after them.", "values": {"electronic_permittivity": null, "refractive_index": null, "principal_refractive_indices": null, "birefringence": null, "reflectance_below_the_gap": null, "electronic_polarisability_Å3_per_formula_unit": null, "electronic_permittivity_tensor": null, "born_charges_e": null}, "structure": {"cell": {"a": 6.649, "b": 9.413, "c": 6.669}, "sites": [["Ca", "4c", 0.002, 0.25, 0.0383], ["Ca", "8d", 0.2351, 0.0195, 0.7351], ["Ge", "4c", 0.4933, 0.25, 0.9989], ["O", "4a", 0, 0, 0]], "relaxed_in": "r²SCAN", "starting_structure": "a calculated one from the Alexandria database"}, "ground_state": {"method": "r²SCAN", "program": "dft", "energy_above_hull_meV_per_atom": 0, "magnetic_order": "none"}, "notes_on_the_results": {"notes": ["The numbers that follow are only as calculated, and are too unsure to count as results. The response to a field didn't converge with the k-points of our usual mesh, and no finer one was run.", "Electronic permittivity ε∞, with the ions held: 9.92 along a, 10.12 along b and 10.21 along c, with a mean of 10.09. Well below the gap and above the vibrations, the mean gives a refractive index of 3.176, and the birefringence is 0.046.", "Born charges in e, as means over directions: Ca1 +2.31 (principal values +1.73, +2.57 and +2.62), Ca2 +2.32 (principal values +1.72, +2.59 and +2.64), Ge −3.70, O −3.25.", "Where the gap without exact exchange is narrow or closed, as it is here, HSE06's electronic permittivity can be far off.", "The remaining notes are on the crystal's structure and ground state.", "In r²SCAN, a gap as narrow as this crystal's is often half the real one, or less."]}, "run_times": {"this_property": ["HSE06 single point (20 atoms, 24 k-points): 79 s on 16 vCPUs (Intel Xeon).", "HSE06 DFPT permittivity and Born charges with their ground state (20 atoms, 24 k-points): 32 min on 32 vCPUs (Intel Xeon).", "Together these used 18 vCPU-hours."]}}